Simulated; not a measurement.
{"fragment": "SiI2N(C(CH3)(NCH(CH3)2))(CH(CH3)2)", "formula": "SiC8H17N2I2", "face": "CoSi₂(110)", "about": "Part of a network of reactions for the thermal atomic layer deposition of CoSi2 on itself. The slab was cut from the crystal at rev-vdW-DF2's lattice (a = 5.349 Å), and is 7.6 Å thick, with its lowest 60% of atoms held and Co and Si outermost. In rev-vdW-DF2 its surface energy is 16% above that of the lowest face that was tried, (111), at chemical potentials midway between those of the film's equilibria with its two neighbouring solids. In rev-vdW-DF2's tests of this slab with Cl, CO and an adatom, a finer k-mesh than the energies' moved an energy of adsorption by up to 0.03 eV (1.8%), a wider cell (where the site was the same) by 0.02 eV (1.3%), and more held layers by 0.03 eV (1.8%), where the percentages are of those energies' mean size.", "method": "Plane-wave PAW DFT. rev-vdW-DF2 made the structures and vibrations, from starts that learned potentials proposed, and r²SCAN+rVV10, optB88-vdW and RPBE are single points on those structures. optB88-vdW is close kin to rev-vdW-DF2, so their agreement shows little, and RPBE has no dispersion, so it binds large fragments too weakly. A star marks what is adsorbed. Each fragment is alone in its cell on a clean face, where a film that grows is crowded and rough. Energies are electronic, with no zero-point energy unless they say so. The slab is Co40Si80, with its lowest 72 atoms held, in a cell of 1.62 nm² by 27.5 Å, with a dipole correction. Its k-mesh is 2×2 shifted for structures and 2×2 shifted for energies, which are extrapolated from a Gaussian smearing of 0.2 eV. Each energy had a search for lower electronic states. rev-vdW-DF2's also tested for a magnet, and the other methods have spin only where it found one. Free molecules and solids were relaxed in rev-vdW-DF2 too, in cells and meshes of their own, and each method has one cutoff for them and the slab. Atoms count as bonded within 1.22 times the sum of their covalent radii plus 0.1 Å, and hollows of different stacking aren't told apart. Wavenumbers are with the slab held still, so by the reduced mass the stretch of a bond to one of its atoms is too low, by up to about half where that atom is much the lighter.", "search": "The learned potential PET-MAD relaxed 112 starts, which were made by docking it at random sites. It then tried 96 changes to the lowest. Another learned potential relaxed 144 more starts. DFT relaxed 4 of the proposed structures.", "known_errors": ["Against 9 binding energies of H, O and small molecules on Ru, Rh and Ir, derived from measurements, the mean absolute error was 0.33 eV (29% of the mean size) in rev-vdW-DF2, 0.49 (43%) in r²SCAN+rVV10, 0.33 (29%) in optB88-vdW and 0.29 (25%) in RPBE. In rev-vdW-DF2, all of them were too strong. RPBE's error is mostly that of NH₃ and two alkanes, which it binds too weakly or not at all. In rev-vdW-DF2, 7 differences between them of over 0.2 eV (0.61 on average) were 25% off, and 100% had the right sign. So rev-vdW-DF2 missed our pass mark (0.2 eV and 25%, with differences under 50% off and 85% right in sign). Trends between faces are barely tested. No measured case had a halogen, a precursor or a large ligand, or was on Mo or a compound.", "A random 75 early fragments were searched again, about three times as hard and from another seed. In rev-vdW-DF2 that found a state over 0.1 eV lower (3% of a mean formation energy) in 6 of them, by at most 0.8 eV. The larger ones among them had had about 50 to 65 starts on PET-MAD, where later ones have 112."], "first_starts_that_became_something_else_on_PET-MAD": {"SiIN(C(CH3)(NCH(CH3)2))(CH(CH3)2)* + I*": 50, "[CH3][CH]([CH3])[N]1[C]2([CH3])[N]([CH]([CH3])[CH3])[Si]12[I]* + I*": 16, "[CH3][CH]([CH3])[N]1[C]2([CH3])[N]([CH]([CH3])[CH3])[Si]12([I])[I]*": 5, "SiN(C(CH3)(NCH(CH3)2))(CH(CH3)2)* + 2 I*": 3, "others": 8}, "formation_energy_eV": {"reaction": "8 CH4(g) + 2 NH3(g) + SiH4(g) + 2 HI(g) → SiI2N(C(CH3)(NCH(CH3)2))(CH(CH3)2)* + 13.5 H2(g)", "rev-vdW-DF2": 2.71, "r²SCAN+rVV10": 3.35, "optB88-vdW": 2.47, "RPBE": 7.24, "range": "4.77 eV, 121% of their mean size (0.88 eV without RPBE)", "signs": "agree"}, "in_rev-vdW-DF2": {"bonded": "N to 1 Si; Si to 1 Co and 1 Si; I to 1 Co", "bonds_to_the_slab_Å": {"N6–Si(s)": [1.95], "Si28–Co(s)": [2.17], "Si28–Si(s)": [2.85], "I29–Co(s)": [2.63]}, "own_bonds_Å": {"C1–C5": 1.5, "C5–N6": 1.35, "N6–C7": 1.5, "C7–C9": 1.53, "C7–C13": 1.52, "C5–N17": 1.34, "N17–C18": 1.5, "C18–C20": 1.53, "C18–C24": 1.53, "N17–Si28": 1.86, "Si28–I29": 2.76, "Si28–I30": 2.55}, "bader_charge_e": -0.28, "bader_charges_e": {"C1": 0.02, "C5": 1.01, "N6": -1.33, "C7": 0.3, "C9": 0.0, "C13": 0.02, "N17": -1.4, "C18": 0.31, "C20": 0.02, "C24": 0.01, "Si28": 1.33, "I29": -0.29, "I30": -0.46}, "work_function_eV": {"clean": 5.1, "with_it": 4.18}, "d_band_centre_of_the_bonded_atoms_when_clean_eV": -1.15, "largest_move_of_a_slab_atom_Å": 0.4, "poses_and_their_eV_above_it_on_the_structures_mesh": [["N to 1 Si; Si to 1 Co and 1 Si; I to 1 Co", 0.0], ["N to 2 Si; Si to 1 Co and 1 Si; I to 1 Co", 0.05], ["C to 1 Si; N to 1 Si; Si to 1 Co and 1 Si; I to 1 Co and 1 Si", 0.17], ["N to 1 Si; Si to 1 Co; I to 1 Co", 0.29]], "structure_Å": "C1 0.00 0.00 4.20; H2 -0.50 0.91 3.83; H3 -0.65 -0.50 4.92; H4 0.91 0.31 4.73; C5 0.37 -0.91 3.06; N6 1.33 -0.54 2.19; C7 2.38 0.44 2.61; H8 3.00 0.52 1.68; C9 1.93 1.87 2.89; H10 1.05 2.15 2.30; H11 1.73 2.06 3.96; H12 2.75 2.56 2.60; C13 3.35 -0.12 3.66; H14 4.17 0.61 3.79; H15 2.88 -0.28 4.64; H16 3.78 -1.07 3.32; N17 -0.24 -2.10 2.93; C18 -1.58 -2.41 3.52; H19 -1.95 -3.22 2.87; C20 -1.48 -3.00 4.94; H21 -2.46 -3.42 5.22; H22 -0.73 -3.80 5.00; H23 -1.22 -2.24 5.69; C24 -2.61 -1.29 3.42; H25 -2.50 -0.73 2.48; H26 -3.61 -1.74 3.41; H27 -2.58 -0.58 4.26; Si28 0.77 -3.44 2.14; I29 -0.63 -5.76 2.65; I30 2.50 -3.83 3.97; Si(s) 1.49 -1.04 0.32; Co(s) 1.31 -3.30 0.04; Si(s) -0.86 -4.00 -0.13; Co(s) -0.80 -6.32 0.09"}, "run_times": ["a search for a fragment's poses with the learned potential PET-MAD (150 atoms): 2,303 s on 16 vCPUs (AMD EPYC).", "relaxations with a learned potential, and not DFT (150 atoms): 37 s on one shared H100.", "rev-vdW-DF2 relaxation of a slab, 5 runs (120 to 150 atoms): 55 to 1,087 s each on 16 vCPUs (AMD EPYC, Intel Xeon).", "rev-vdW-DF2 single point on a slab, with a search for lower electronic states, 4 runs (120 to 150 atoms): 70 to 697 s each on 16 vCPUs (AMD EPYC, Intel Xeon).", "r²SCAN+rVV10 single point on a slab, with a search for lower electronic states, 2 runs (120 to 150 atoms): 239 to 242 s each on 16 vCPUs (AMD EPYC).", "optB88-vdW single point on a slab, with a search for lower electronic states, 2 runs (120 to 150 atoms): 33 to 70 s each on 16 vCPUs (AMD EPYC).", "RPBE single point on a slab, with a search for lower electronic states, 2 runs (120 to 150 atoms): 49 to 226 s each on 16 vCPUs (AMD EPYC, Intel Xeon).", "rev-vdW-DF2 force constants of an adsorbate by finite differences in the DFT code, 5 runs (150 atoms): 1,031 to 2,002 s each on 16 vCPUs (AMD EPYC, Intel Xeon)."]}